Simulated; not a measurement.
{"formula": "Cs2FeSe2", "space_group": "Ibam", "property": "band gap", "method": {"name": "HSE06, without phonons or spin–orbit coupling", "program": "dft", "known_error": "In our tests on 44 magnetic insulators of 3d metals, HSE06 missed the measured gap, mostly an edge of absorption, by 0.7 eV on average, and was usually too wide."}, "notes": ["The least direct gap is taken within one spin.", "HSE06 can open a false gap in a magnetic chalcogenide, pnictide or intermetallic compound of V, Cr, Fe, Co or Ni that is really a metal, or make a real gap far too wide: in one of our tests three times the measured one.", "Excitations within a partly filled d shell can absorb light far below this gap.", "Coordinates of k are in the reciprocal axes of the conventional cell.", "The remaining notes are on the crystal's structure and ground state.", "r²SCAN+rVV10 can choose the wrong magnetic order, or give one to a crystal that really has none.", "r²SCAN puts the magnetic metals Cr, Fe and Co too low in energy beside many of their compounds, so this crystal's energy above the hull may be too high."], "caution": "Some of these results are doubtful; see the notes after them.", "structure": {"cell": {"a": 7.502, "b": 14.298, "c": 6.425}, "sites": [["Cs", "8j", 0.1631, 0.3507, 0], ["Fe", "4a", 0, 0, 0.25], ["Se", "8j", 0.1752, 0.0947, 0]], "relaxed_in": "r²SCAN+rVV10", "starting_structure": "a calculated one from the Alexandria database"}, "values": {"band_gap_eV": 2.62, "gap_type": "between opposite spins", "valence_top_at": "zone-boundary point k = (0.5, 0.5, 0)", "conduction_bottom_at": "zone-boundary point k = (0, 1, 0)", "least_direct_gap_eV": 2.63, "least_direct_gap_at": "zone-boundary point k = (0, 1, 0)"}, "ground_state": {"method": "r²SCAN+rVV10", "program": "dft", "energy_above_hull_meV_per_atom": 25, "band_gap_eV": 1.08, "magnetic_order": "ferromagnetic", "kind_of_order_is_decided_in_this_method": false}, "notes_on_the_results": {"notes": ["The valence top is in the majority spin, and the conduction bottom in the other.", "HSE06's state is the lower of two that were found with the d or f orbitals filled differently, by 30 meV per atom.", "The remaining notes are on the crystal's structure and ground state.", "The magnetic order is undecided, since the lowest states are too close to rank with confidence.", "The gap depends on the order: in r²SCAN+rVV10 and on the same k-points, another state, with opposed spins and no net moment, has a gap that is 0.07 eV wider."]}, "run_times": {"this_property": ["HSE06 single point with band energies, 2 runs (10 atoms, 32 k-points, bands at 5 k-points, spin-polarised): 37 to 98 s each on 16 vCPUs.", "PBEsol+U single point, 2 runs (10 atoms, 9 k-points, spin-polarised): 19 to 20 s each on 4 vCPUs (Intel Xeon).", "PBEsol+U search for the lowest filling of the orbitals (10 atoms, 9 k-points, spin-polarised, light settings): 90 s on 4 vCPUs (Intel Xeon).", "Together these used 45 vCPU-minutes."]}}